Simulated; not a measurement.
{"formula": "Ba2CaAg3Bi4", "space_group": "P-4m2", "property": "Bader charges", "method": {"name": "r²SCAN+rVV10, with Bader's analysis of the density", "program": "our DFT code", "known_error": "In our tests on over 100 crystals, our DFT code's and VASP's mean charges of an element differed by 0.01 e in the median, and by about 0.3 e at most, in perchlorates, where our DFT code's match a calculation with all the electrons."}, "notes": ["Sites are numbered by element in the order of the structure's list, and are given only where an element's atoms differ by 0.05 e or more.", "A Bader charge is not an oxidation state: in a salt it's usually smaller, and in an alloy it also counts how the atoms share the space.", "Our own script averages the atoms' charges, and gives any maximum of the density on a bond between two like atoms of a non-metal or metalloid to those atoms.", "Electrons between the atoms, as in an electride, count as an atom's unless the density has a maximum there.", "The values leave out spin–orbit coupling."], "structure": {"cell": {"a": 4.96, "c": 12.45}, "sites": [["Ba", "2g", 0, 0.5, 0.2659], ["Ca", "1a", 0, 0, 0], ["Ag", "1b", 0.5, 0.5, 0], ["Ag", "2g", 0, 0.5, 0.6275], ["Bi", "1c", 0.5, 0.5, 0.5], ["Bi", "1d", 0, 0, 0.5], ["Bi", "2g", 0, 0.5, 0.8532]], "relaxed_in": "r²SCAN+rVV10", "starting_structure": "a calculated one from the Alexandria database"}, "values": {"mean_charges_e": {"Ba": 1.32, "Ca": 1.34, "Ag": -0.32, "Bi": -0.75}, "charges_of_unlike_sites_e": {"Bi1": -0.32, "Bi2": -0.32, "Bi3": -1.19}, "mean_basin_volumes_Å3": {"Ba": 30.1, "Ca": 15.5, "Ag": 25.8, "Bi": 38.3}}, "ground_state": {"method": "r²SCAN+rVV10", "program": "our DFT code", "energy_above_hull_meV_per_atom": 32, "magnetic_order": "none"}, "run_times": {"this_property": ["Our DFT code, r²SCAN+rVV10 single point with Bader charges (10 atoms, 294 k-points): 57 s on 4 vCPUs (AMD EPYC)."]}}